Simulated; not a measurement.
{"formula": "GeO2", "space_group": "Pna2_1", "property": "spontaneous polarisation and its reversal", "method": {"name": "r²SCAN, by the Berry phase along a path from a relaxed non-polar structure, at 0 K", "program": "The DFT code, with our own scripts for that structure, the path, the branch and the barrier", "known_error": "In our tests on 22 ferroelectric phases, the polarisation at 0 K was typically 28% from the one measured at finite temperature and usually too high, by half or more in all five with barriers under 5 meV per atom. At worst it was 6.6 times the measured one in SrBi₂Ta₂O₉ and 3.5 times in Sn₂P₂S₆, or 1.9 and 2.3 times other published values, which we took up only after seeing those misses. No measurement tests the barrier or the field."}, "notes": ["The polarisation by this route is the change from the reference, a non-polar structure halfway to the reversed crystal, on the one branch that the Berry phase follows over 7 points of a path from there to the crystal, which are interpolated and not relaxed. It is the charge that this route carries, and one that moves other atoms, or turns whole molecules, can give another size or the opposite sign.", "The reference was relaxed with its symmetry held, and is given with its own axes, origin and order of sites.", "The reference is the top of the path. Another route could be easier.", "Of six far references that were found, DFT was given only the two that a learned potential, PET-OMat, chose after relaxing each itself. No value here is the potential's.", "References were sought only in the crystal's primitive cell. An antipolar order that needs a larger cell wasn't tried, and could lie far lower, even below the crystal.", "The remaining notes are on the crystal's structure and ground state.", "The gap in r²SCAN is typically 20 to 30% too narrow, by our tests."], "caution": "Some of these results are doubtful; see the notes after them.", "structure": {"cell": {"a": 5.147, "b": 7.116, "c": 5.051}, "sites": [["Ge", "4a", 0.0668, 0.1247, 0], ["O", "4a", 0.0287, 0.08, 0.3379], ["O", "4a", 0.1111, 0.674, 0.4196]], "relaxed_in": "r²SCAN", "starting_structure": "a calculated one from the Alexandria database"}, "values": {"spontaneous_polarisation_μC_per_cm2": null, "switching_barrier_upper_bound_meV_per_atom": 58.1, "polar_well_depth_upper_bound_meV_per_atom": 58.1, "ideal_switching_field_upper_bound_MV_per_cm": null, "polarisation_by_this_route_μC_per_cm2": 2.2, "its_components_along_the_axes_μC_per_cm2": {"c": -2.2}, "quanta_between_branches_μC_per_cm2": {"c": 43.7}, "shifts_along_the_polarisation_Å": {"Ge": 0.02, "O1": -0.43, "O2": 0.43}, "reference_band_gap_eV": 4.01, "reference_energy_above_the_crystal_meV_per_atom": 58.1, "reference_structure": {"space_group": "Pnma", "cell": {"a": 4.994, "b": 5.592, "c": 7.412}, "sites": [["Ge", "4c", 0.0798, 0.25, 0.1229], ["O", "4a", 0, 0, 0], ["O", "4c", 0.423, 0.25, 0.1666]]}}, "ground_state": {"method": "r²SCAN", "program": "dft", "energy_above_hull_meV_per_atom": 73, "magnetic_order": "none"}, "notes_on_the_results": {"notes": ["The polarisation is given as this route's and not as the crystal's, since the route carries so little charge for its barrier that a field is unlikely to drive it.", "The shifts of the crystal's sites run from the reference to the crystal, and are measured from the mean of the O atoms. The largest shift in any direction is 0.73 Å, of O.", "No switching field is given, since the polarisation, as interpolated over 4 even steps, grows only slowly along part of the path, or falls there.", "The path has a gap at every point that was calculated.", "The search went on to far references, which take a large shear, or a shift of over 1.2 Å for some atom or 0.56 Å as a root mean square. Their paths' values are printed only for comparison, since a real crystal may well not switch by so long a route.", "A far one, in space group Pmma, lies 348 meV per atom above the crystal. Its unrelaxed path's barrier is 348 meV per atom, and it carries 2.2 μC/cm².", "A far one, in space group Cmce, lies 177 meV per atom above the crystal. Its unrelaxed path's barrier is 890 meV per atom, and it carries 2.2 μC/cm².", "The remaining notes are on the crystal's structure and ground state.", "The crystal lies 73 meV per atom above another structure of this formula, one from the Materials Project in space group P4_2/mnm."]}, "run_times": {"this_property": ["r²SCAN relaxation, 10 runs (12 atoms): from 8 s (72 k-points, 2 steps) to 27 s (48 k-points, 15 steps) on 4 vCPUs (AMD EPYC), summing to 2.5 min.", "r²SCAN relaxation, 2 runs (12 atoms, 2 steps): 7 s (180 k-points) and 7 s (240 k-points) on 16 vCPUs (AMD EPYC).", "r²SCAN single point, 3 runs (12 atoms): from 9 s (294 k-points) to 13 s (200 k-points) on 4 vCPUs (AMD EPYC), summing to 34 s.", "r²SCAN single point with band energies, 5 runs (12 atoms): from 6 s (54 k-points, bands at 18 k-points) to 14 s (72 k-points, bands at 91 k-points) on 4 vCPUs (AMD EPYC), summing to 49 s.", "r²SCAN single point with band energies (12 atoms, 36 k-points, bands at 101 k-points): 6 s on 16 vCPUs (AMD EPYC).", "r²SCAN single point with Berry-phase polarisation, 19 runs (12 atoms): from 7 s (100 k-points) to 25 s (245 k-points) on 4 vCPUs (AMD EPYC), summing to 4.5 min.", "r²SCAN single point with Berry-phase polarisation, 8 runs (12 atoms, 245 k-points): 8 to 11 s each on 16 vCPUs (AMD EPYC), summing to 78 s.", "The learned potential PET-OMat, screening of polarisation-switching paths (12 atoms, 6 paths): 53 s on 4 vCPUs (AMD EPYC).", "Together these used 63 vCPU-minutes."]}}